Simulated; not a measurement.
{"formula": "Ti5Ga2C3", "space_group": "R-3m", "property": "surface energy and work function", "of": {"face": "(0 0 0 1)", "terminations": ["Ti, with C at 1.07 Å beneath it as cut", "Ga, with Ti at 2.19 Å and C at 3.33 Å beneath it as cut"]}, "method": {"name": "r²SCAN on a slab", "program": "dft", "known_error": "In our r²SCAN tests, work functions were 0.2 eV too low on average and up to 0.7 (37 faces of 16 crystals), and five elements' mean surface energies within 21% of measurement; compounds' are untested."}, "notes": ["The surface stress is rough: in our test on one face of a metal, it went from 0.8 to 1.9 N/m with the mesh and the thickness.", "The cut breaks 36.7 Ti–Ga (2.83 Å) bonds per nm², for the two new faces together.", "The slab's two sides differ, so its energy and stress are their means, and any pair of numbers is in the order of the terminations.", "The slab is bare and stoichiometric. A learned potential (PET-OMat) chose its cut and starting positions, from which r²SCAN relaxed it, with its middle held. A reconstruction may have been missed, and no other thickness was tried."], "values": {"mean_surface_energy_J_per_m2": 2.22, "work_function_eV": [4.7, 4.5], "mean_tensile_surface_stress_averaged_over_directions_N_per_m": 1.4, "outer_atoms_move_out_from_slab_middle_A": [{"Ti": -0.03}, {"Ga": -0.04}]}, "structure": {"cell": {"a": 3.074, "c": 47.414}, "sites": [["Ti", "3a", 0, 0, 0], ["Ti", "6c", 0, 0, 0.1908], ["Ti", "6c", 0, 0, 0.2835], ["Ga", "6c", 0, 0, 0.0964], ["C", "3b", 0, 0, 0.5], ["C", "6c", 0, 0, 0.3606]], "relaxed_in": "r²SCAN", "starting_structure": "a calculated one, made by putting other elements into a structure from the Materials Project or the Crystallography Open Database and relaxing it with the learned potential PET-OMat", "slab": {"atoms": 10, "thickness_A": 15.8, "surface_cell": {"a": 3.07, "b": 3.07, "gamma": 120.0}}}, "ground_state": {"method": "r²SCAN", "program": "dft", "energy_above_hull_meV_per_atom": 0, "magnetic_order": "none"}, "notes_on_the_results": {"notes": ["Another cut of this face gives 2.29 J/m², as the mean of its two sides."]}, "run_times": {"this_property": ["The learned potential PET-OMat, first guess at the structure, which DFT may not use (10 atoms): 10 s on 4 vCPUs (Intel Xeon).", "The learned potential PET-OMat, screening and relaxations of candidate slabs, 3 runs (at most 112 atoms): from 61 s (1 face) to 5.5 min (14 faces) on 16 vCPUs, summing to 8.5 min.", "r²SCAN relaxation in a fixed cell, 4 runs (cell with vacuum): from 9 s (10 atoms, 144 k-points, 4 steps) to 1.8 min (40 atoms, 36 k-points, 5 steps) on 16 vCPUs (AMD EPYC), summing to 3.1 min.", "r²SCAN single point, 2 runs (10 atoms, 324 k-points, cell with vacuum): 16 to 17 s each on 4 vCPUs (AMD EPYC).", "r²SCAN single point, 3 runs: from 34 s (10 atoms, 1,800 k-points) to 97 s (40 atoms, 72 k-points, cell with vacuum) on 16 vCPUs (AMD EPYC), summing to 3.2 min.", "r²SCAN single point, 2 runs (10 atoms): 36 s (1,620 k-points) and 3.8 min (1,800 k-points) on 4 vCPUs (Intel Xeon).", "Together these used 4.3 vCPU-hours.", "These runs were for 4 cuts of its faces together."]}}